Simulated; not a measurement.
{"formula": "KCu3S2", "space_group": "C2/m", "property": "relaxed structure and ground state", "method": {"name": "PBE", "program": "VASP 6.6.1", "in_general": "The crystal is relaxed with density functional theory in VASP, a plane-wave PAW code, using PBE, a GGA functional, with spin. DFT starts from a learned potential's guess (PET-MAD or PET-OMat) where that lies near the starting structure, and from the starting structure too where the guess goes far. A few collinear magnetic orders are tried wherever a moment survives, and the relaxation keeps the starting symmetry unless such an order lowers it. All this is at 0 K, for perfectly ordered crystals, without zero-point energy, spin–orbit coupling, a Hubbard U or long-range dispersion forces. VASP gives the energies, forces and stresses, and our own optimiser moves the atoms and the cell, with the stress corrected for the finite cutoff."}, "values": {"volume_Å3_per_atom": 18.35, "density_g_per_cm3": 4.43, "formation_energy_eV_per_atom": -0.471, "band_gap_eV": 0.43, "least_direct_gap_eV": 0.52, "magnetic_order": "none"}, "structure": {"cell": {"a": 14.644, "b": 3.915, "c": 8.37, "beta": 113.42}, "sites": [["K", "4i", 0.1345, 0, 0.0438], ["Cu", "4i", 0.0653, 0, 0.4103], ["Cu", "4i", 0.3102, 0, 0.5846], ["Cu", "4i", 0.406, 0, 0.3616], ["S", "4i", 0.1925, 0, 0.6909], ["S", "4i", 0.478, 0, 0.7592]], "relaxed_in": "PBE", "starting_structure": "a measured one from the Crystallography Open Database", "before_relaxation": {"space_group": "C2/m", "cell": {"a": 14.773, "b": 3.946, "c": 8.182, "beta": 113.5}, "sites": [["K", "4i", 0.1346, 0, 0.0433], ["Cu", "4i", 0.0606, 0, 0.4021], ["Cu", "4i", 0.3116, 0, 0.5735], ["Cu", "4i", 0.4036, 0, 0.3564], ["S", "4i", 0.1953, 0, 0.6847], ["S", "4i", 0.4796, 0, 0.7605]]}}, "measured": ["Measured at an unlisted temperature: a = 14.773 Å, b = 3.946 Å, c = 8.182 Å and β = 113.50° (Zeitschrift für Naturforschung B 32, 11, 1977; COD 7221193). The relaxed volume is 0.7% larger. In the measured cell, the relaxed fractional coordinates put every atom within 0.11 Å of its measured place."], "notes_on_the_results": {"notes": ["Relaxed KCu₃S₂: space group C2/m, 12 atoms in the primitive cell, 18.35 Å³ per atom, 4.43 g/cm³", "Neighbours: K has 7 S (2 at 3.23, 2 at 3.27 and 3 at 3.38 Å). Cu1 has 3 S at 2.35 Å and 7 Cu at 2.65 to 2.95 Å. Cu2 has 2 S at 2.23 and 2.31 Å (123° apart) and 5 Cu (2 at 2.64, 2 at 2.66 and 1 at 2.74 Å) [2 more S at 3.01 Å]. Cu3 has 3 S (1 at 2.30 and 2 at 2.37 Å) and 6 Cu at 2.65 to 2.95 Å [1 more S at 3.07 Å]. S1 has 4 Cu (1 at 2.23, 1 at 2.35 and 2 at 2.37 Å) and 3 K (2 at 3.27 and 1 at 3.38 Å). S2 has 4 Cu (1 at 2.30, 1 at 2.31 and 2 at 2.35 Å) and 4 K (2 at 3.23 and 2 at 3.38 Å) [SCu₄K₄ square antiprism]. The shortest K–Cu distance is 3.49 Å and K–K 3.71 Å.", "Formation energy: −0.471 eV per atom, from bcc K (space group Im-3m), fcc Cu (space group Fm-3m) and orthorhombic S₈ (space group Fddd).", "Magnetism: no moments survive from a start with parallel spins.", "Band gap (PBE): 0.43 eV, indirect, from the zone-boundary point k = (1, 0, −0.5) to Γ. The least direct gap is 0.52 eV, at Γ. Here k is in the reciprocal axes of the conventional cell."]}, "run_times": {"this_calculation": ["VASP, PBE single point, 2 runs (12 atoms): 37 s (24 k-points, spin-polarised, light settings) and 44 s (96 k-points) on 16 vCPUs.", "The learned potential PET-OMat, finite-difference Hessian to precondition DFT's relaxation (12 atoms): 10 s on 4 vCPUs (Intel Xeon).", "VASP, PBE relaxation (12 atoms, 48 k-points, 3 steps): 90 s on 16 vCPUs (AMD EPYC).", "VASP, PBE single point with band energies (12 atoms, 96 k-points, bands at 199 k-points): 3.7 min on 16 vCPUs (Intel Xeon).", "Together these used 1.8 vCPU-hours."]}}